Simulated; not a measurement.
{"material": "amorphous Si₆₄B₂₂Zr₁₄ oxide", "family": "silicate glasses and oxynitrides", "design": {"base": "Si", "second": "B", "second_percent": 22, "third": "Zr", "third_percent": 14, "fourth": null, "fourth_percent": 0, "nitrogen": 0}, "nominal_atomic_percent": {"B": 7.61, "O": 65.4, "Si": 22.15, "Zr": 4.84}, "method": "One cell of this glass, which learned potentials quenched from the melt and DFT then relaxed. One cell's values scatter about the glass's. Springs kept the hot anions from pairing. So fast a quench leaves more disorder than a real glass has, and the composition may really crystallise or unmix. VASP then calculated the cells in r²SCAN+rVV10 at one k-point, without spin. A cell counts as relaxed if no force is over 0.15 eV/Å. A learned potential proposes how the ions follow a strain or a field, and directions in which it slides are pinned. That can leave one cell's modulus a fifth too high. The moduli are Voigt's averages, an upper bound. Neighbours are counted within 1.32 times the cation's usual distance to its three nearest anions, and their means are over the cations. The mean bond length averages each kind of bond's median. The formation energy is from the elements' crystals and molecules, whose runs had their own cutoff and k-meshes, with no correction. The electrons' responses are plain r²SCAN's. The spectrum is of independent electrons on a finer mesh, with the empty bands raised by HSE06's shift. Tauc's line is fitted where α is 30,000 to 200,000 per cm, and no gap is given where it ends well below the cells' lowest transitions. The index is at 633 nm, from ε∞ in a finite field, with that spectrum's dispersion.", "check_against_measurements": {"summary": "Against measurements on dense films and bulk glasses of oxides and oxynitrides, this method's mean error, and its root-mean-square error in a change, were: density 1% low and 5% (45 cases); Young's modulus 18% low and 21% (29 cases); index 1% high and 3% (34 cases); dielectric constant κ 3% low and 37% (76 cases); Tauc gap 13% low and 23% (31 cases, and 1 with no value). Over amorphous materials of all sorts, they were 1% high and 2% for 50 bond lengths, and 1% high and 13% for 53 coordination numbers. No formation energy or thermal conductivity was compared.", "properties": {"density": {"bar": "met", "least_change_taken_as_resolved": "12%"}, "Young's modulus": {"bar": "missed, with an error in a change of 21% (23% among films), against a bar of 11% and 64% for predicting no change", "least_change_taken_as_resolved": "26%"}, "refractive index": {"bar": "missed, with an error in a change of 4.1% among films, against a bar of 3.5% and 19% for predicting no change", "least_change_taken_as_resolved": "7%"}, "dielectric constant κ": {"bar": "missed, with an error in a change of 37% (45% among films), against a bar of 15% and 90% for predicting no change", "least_change_taken_as_resolved": "45%"}, "Tauc gap": {"bar": "missed, with an error in a change of 23%, against a bar of 9% and 39% for predicting no change", "least_change_taken_as_resolved": "26%"}, "mean bond length": {"bar": "missed, with an error in a change of 2.7% among films, against a bar of 2% and 22% for predicting no change", "least_change_taken_as_resolved": "4%"}, "mean coordination number": {"bar": "missed, with an error in a change of 13% (15% among films), against a bar of 10% and 69% for predicting no change", "least_change_taken_as_resolved": "17%"}}}, "atoms_in_the_cell": {"B": 8, "O": 68, "Si": 23, "Zr": 5}, "density_g_per_cm3": 2.731, "youngs_modulus_gpa": 72.527, "mean_coordination": 4.028, "mean_bond_length_angstrom": 1.658, "formation_energy_ev_per_atom": -2.981, "bulk_modulus_gpa": 44.514, "shear_modulus_gpa": 29.52, "failures": [], "structure_from_the_learned_potential": {"cubic_cell_side_angstrom": 11.156, "positions_angstrom": {"B": [[6.298, 2.134, 0.551], [2.748, 5.792, 7.797], [2.04, 7.124, 3.019], [4.402, 10.24, 1.832], [0.803, 1.441, 10.145], [9.831, 1.974, 1.566], [5.839, 6.779, 4.67], [5.164, 1.241, 9.862]], "O": [[4.187, 9.214, 7.818], [5.113, 0.534, 8.691], [10.413, 7.693, 0.611], [6.963, 1.269, 1.336], [6.793, 5.479, 8.853], [8.075, 4.387, 3.739], [0.943, 10.314, 3.959], [9.633, 0.643, 1.472], [4.859, 4.282, 10.056], [11.151, 7.22, 6.117], [2.264, 3.21, 2.772], [9.922, 3.304, 5.265], [5.591, 0.663, 4.971], [1.855, 7.813, 10.725], [8.88, 10.294, 10.378], [1.412, 3.297, 5.234], [8.889, 6.15, 5.452], [9.967, 9.181, 2.774], [4.05, 1.304, 10.685], [0.075, 9.418, 9.889], [5.076, 4.116, 7.357], [0.844, 7.746, 3.08], [3.021, 5.425, 6.456], [2.936, 10.398, 9.52], [9.701, 10.471, 7.922], [4.86, 7.932, 10.479], [9.73, 2.629, 2.764], [3.21, 7.861, 3.08], [4.456, 0.228, 2.602], [4.072, 6.21, 8.502], [1.328, 2.596, 9.665], [6.278, 1.857, 10.323], [6.914, 6.807, 3.826], [7.524, 10.687, 3.494], [0.647, 4.647, 1.089], [6.571, 9.92, 11.099], [3.603, 10.045, 4.726], [0.058, 3.505, 7.47], [5.204, 9.191, 2.094], [3.348, 4.631, 0.913], [9.105, 5.162, 0.212], [2.104, 4.813, 8.591], [5.688, 3.228, 1.1], [3.026, 0.389, 7.059], [1.104, 9.454, 6.938], [5.712, 5.869, 0.962], [5.502, 5.635, 5.303], [7.972, 8.455, 1.546], [2.12, 5.778, 2.93], [2.486, 7.849, 5.459], [9.465, 6.605, 8.031], [3.485, 10.224, 0.826], [5.148, 7.94, 4.868], [10.838, 4.586, 9.768], [9.299, 6.546, 2.824], [4.004, 3.614, 4.848], [7.827, 1.921, 4.559], [0.19, 1.204, 6.12], [10.844, 0.889, 9.587], [7.776, 10.97, 6.135], [1.505, 0.77, 11.122], [8.812, 8.562, 6.376], [0.882, 9.607, 1.292], [7.309, 9.594, 8.35], [2.959, 1.291, 4.468], [10.181, 2.717, 0.457], [7.709, 7.791, 10.22], [2.0, 7.104, 7.885]], "Si": [[10.212, 10.577, 9.446], [4.916, 4.53, 0.5], [9.436, 7.877, 1.931], [2.962, 0.138, 10.907], [8.386, 9.908, 7.156], [2.067, 4.559, 1.876], [9.582, 7.138, 6.511], [0.83, 3.894, 8.822], [3.66, 8.419, 4.538], [0.442, 9.326, 2.833], [0.086, 2.81, 6.024], [4.254, 0.299, 4.189], [3.881, 10.755, 8.146], [0.546, 8.59, 0.057], [1.363, 7.906, 6.603], [7.205, 0.453, 4.762], [10.481, 4.301, 0.201], [8.877, 3.024, 4.071], [8.304, 5.957, 3.962], [2.653, 2.916, 4.309], [7.549, 9.413, 9.93], [5.246, 5.025, 8.7], [4.378, 4.694, 5.997]], "Zr": [[1.546, 11.003, 5.784], [7.958, 10.735, 1.569], [3.344, 8.109, 9.347], [6.051, 7.856, 0.856], [8.497, 6.045, 9.633]]}}, "structure_relaxed_by_dft": {"cubic_cell_side_angstrom": 11.145, "positions_angstrom": {"B": [[6.312, 2.127, 0.557], [2.745, 5.786, 7.793], [2.054, 7.117, 3.018], [4.406, 10.226, 1.827], [0.802, 1.448, 10.159], [9.833, 1.956, 1.569], [5.838, 6.785, 4.673], [5.175, 1.243, 9.857]], "O": [[4.169, 9.226, 7.8], [5.103, 0.547, 8.677], [10.407, 7.675, 0.596], [6.987, 1.261, 1.337], [6.788, 5.477, 8.85], [8.057, 4.384, 3.716], [0.946, 10.327, 3.937], [9.644, 0.62, 1.483], [4.853, 4.259, 10.043], [11.137, 7.204, 6.105], [2.238, 3.197, 2.774], [9.903, 3.317, 5.256], [5.575, 0.67, 4.979], [1.867, 7.788, 10.72], [8.885, 10.263, 10.371], [1.403, 3.295, 5.241], [8.864, 6.144, 5.445], [9.958, 9.172, 2.76], [4.066, 1.296, 10.695], [0.087, 9.39, 9.855], [5.076, 4.1, 7.346], [0.863, 7.759, 3.075], [3.019, 5.409, 6.453], [2.918, 10.412, 9.51], [9.7, 10.459, 7.909], [4.866, 7.935, 10.455], [9.73, 2.622, 2.763], [3.234, 7.843, 3.083], [4.449, 0.225, 2.604], [4.077, 6.202, 8.495], [1.32, 2.605, 9.672], [6.294, 1.853, 10.315], [6.904, 6.805, 3.812], [7.493, 10.661, 3.5], [0.642, 4.643, 1.09], [6.562, 9.911, 11.085], [3.589, 10.042, 4.726], [0.05, 3.503, 7.473], [5.219, 9.182, 2.087], [3.344, 4.607, 0.919], [9.082, 5.158, 0.24], [2.093, 4.818, 8.593], [5.693, 3.219, 1.108], [3.002, 0.418, 7.049], [1.099, 9.448, 6.926], [5.702, 5.856, 0.95], [5.495, 5.639, 5.303], [7.967, 8.437, 1.539], [2.116, 5.769, 2.928], [2.484, 7.838, 5.449], [9.446, 6.617, 8.027], [3.48, 10.207, 0.827], [5.155, 7.951, 4.885], [10.808, 4.588, 9.766], [9.305, 6.536, 2.822], [3.994, 3.614, 4.832], [7.813, 1.922, 4.539], [0.164, 1.203, 6.11], [10.842, 0.879, 9.594], [7.77, 10.974, 6.132], [1.508, 0.789, 11.144], [8.814, 8.567, 6.349], [0.875, 9.605, 1.269], [7.306, 9.582, 8.337], [2.948, 1.29, 4.47], [10.175, 2.705, 0.454], [7.697, 7.778, 10.212], [1.999, 7.104, 7.875]], "Si": [[10.211, 10.56, 9.433], [4.908, 4.509, 0.5], [9.431, 7.861, 1.919], [2.959, 0.147, 10.911], [8.381, 9.904, 7.143], [2.059, 4.547, 1.878], [9.566, 7.135, 6.498], [0.822, 3.898, 8.824], [3.666, 8.415, 4.542], [0.446, 9.332, 2.814], [0.069, 2.814, 6.024], [4.243, 0.304, 4.187], [3.863, 10.769, 8.134], [0.554, 8.573, 0.042], [1.358, 7.897, 6.592], [7.19, 0.458, 4.761], [10.46, 4.293, 0.213], [8.864, 3.027, 4.058], [8.294, 5.952, 3.949], [2.639, 2.912, 4.309], [7.542, 9.4, 9.919], [5.241, 5.012, 8.692], [4.38, 4.685, 5.986]], "Zr": [[1.532, 11.001, 5.772], [7.963, 10.707, 1.582], [3.344, 8.105, 9.326], [6.048, 7.837, 0.851], [8.493, 6.032, 9.633]]}}, "run_times": ["melt and quench on the learned potential PET-MAD-S 1.6 (with VASP's single points, to correct its pressure), 6 runs (101 to 104 atoms): 13,576 to 14,102 s each on 4 vCPUs (AMD EPYC).", "r²SCAN+rVV10 relaxation in VASP, 6 runs (101 to 104 atoms): 269 to 1,560 s each on 16 vCPUs (AMD EPYC, Intel Xeon).", "r²SCAN response to a field in VASP, 4 runs (101 to 104 atoms): 1,047 to 2,501 s each on 16 vCPUs (AMD EPYC, Intel Xeon).", "r²SCAN+rVV10 force constants in VASP, 4 runs (101 to 104 atoms): 451 to 738 s each on 16 vCPUs (AMD EPYC).", "r²SCAN+rVV10 elastic constants in VASP, 6 runs (101 to 104 atoms): 928 to 1,678 s each on 16 vCPUs (AMD EPYC).", "HSE06 levels in VASP, 4 runs (101 to 104 atoms): 135 to 225 s each on 16 vCPUs (AMD EPYC, Intel Xeon).", "r²SCAN optical spectrum in VASP, 4 runs (101 to 104 atoms): 494 to 738 s each on 16 vCPUs (AMD EPYC, Intel Xeon).", "r²SCAN response to a field in VASP (again, by damped steps, as the Born charges had missed their sum rule), 2 runs (104 atoms): 2,447 to 2,686 s each on 16 vCPUs (AMD EPYC)."]}